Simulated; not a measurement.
{"formula": "BaMo2O4(PO4)2", "space_group": "P2_1/c", "property": "orbital make-up of the electronic states", "method": {"name": "r²SCAN, with Löwdin's projections of the states", "program": "our DFT code", "known_error": "In our tests on 61 crystals, our DFT code and VASP agreed within 0.05 eV on a centre and 1 point on a share nine times in ten, but another choice of orbitals often changes a share by 10 to 60% of itself, and typically moves a centre by 0.1 eV, or by 0.3 for an early metal's d and 0.7 for a metal's p."}, "notes": ["Our DFT code projects the states on free atoms' orbitals, made orthogonal by Löwdin's method, and our own script averages over energy, so counts and shares are approximate.", "A shell's centre is the mean energy of the middle 80% of its filled states, over all its element's atoms, and its marks are the means around their 10% and 90% points. Its count includes its share of the bonds, so a formally empty shell has one too.", "What a shell has below the lowest energy that is counted, as in the 2s bands of N, O and F, is left out, so its count can be short.", "Energies are from the valence-band top, and states are counted down to −12 eV, or −17 for Ba 5p. A shell may have gaps between its marks, so its centre is a mean and needn't be a level. Weight in a distant band can pull a mark far out, and the centre too.", "The shares of the highest filled and the lowest empty state are means over any states that are degenerate with them. Those within 0.3 eV can differ, since a flatter band nearby can outweigh that state.", "The rest of the states lies in shells that aren't named, such as most elements' outer s, or in no orbital, as between the atoms. Most metals' empty p shells aren't projected on, so their neighbours' counts and shares take in part of that weight.", "The empty d shell of Ba is projected on for the shares, and not for the counts.", "The d shell of Ba is wide enough to take in part of the neighbours' states, so its weight in the filled states can be too high.", "These states are calculated without spin–orbit coupling, which would split Ba 5p.", "The remaining notes are on the crystal's structure and ground state.", "In a wide-gap oxide of Ti, V, Nb, Ta, Mo or W, the gap in r²SCAN is typically 0 to 15% below the measured edge of absorption, by our tests."], "structure": {"cell": {"a": 6.396, "b": 7.174, "c": 10.045, "beta": 95.04}, "sites": [["Ba", "2a", 0, 0, 0], ["Mo", "4e", 0.273, 0.0324, 0.6745], ["P", "4e", 0.2356, 0.0554, 0.344], ["O", "4e", 0.0437, 0.5745, 0.8156], ["O", "4e", 0.2197, 0.1644, 0.4731], ["O", "4e", 0.231, 0.6808, 0.1016], ["O", "4e", 0.2499, 0.1784, 0.2203], ["O", "4e", 0.3155, 0.5226, 0.3394], ["O", "4e", 0.4335, 0.5709, 0.857]], "relaxed_in": "r²SCAN", "starting_structure": "a measured one from the Crystallography Open Database"}, "values": {"filled_shells": {"Ba 5p": {"electrons_per_atom": 5.9, "centre_eV": -9.89, "lower_mark_eV": -10.0, "upper_mark_eV": -8.8}, "Mo 4d": {"electrons_per_atom": 3.4, "centre_eV": -3.89, "lower_mark_eV": -6.2, "upper_mark_eV": -2.1}, "P 3p": {"electrons_per_atom": 1.0, "centre_eV": -4.93, "lower_mark_eV": -6.0, "upper_mark_eV": -2.2}, "O 2p": {"electrons_per_atom": 4.9, "centre_eV": -2.42, "lower_mark_eV": -5.9, "upper_mark_eV": -0.4}}, "shares_within_0.3_eV_of_the_valence_band_top_percent": {"O 2p": 98, "the rest": 1}, "shares_within_0.3_eV_of_the_conduction_band_bottom_percent": {"Mo 4d": 62, "O 2p": 30, "Ba 5d": 1, "P 3p": 1, "the rest": 6}, "shares_of_the_highest_filled_state_percent": {"O 2p": 98, "the rest": 1}, "shares_of_the_lowest_empty_state_percent": {"Mo 4d": 63, "O 2p": 28, "Ba 5d": 1, "P 3p": 1, "the rest": 6}}, "ground_state": {"method": "r²SCAN", "program": "our DFT code", "energy_above_hull_meV_per_atom": 0, "magnetic_order": "none"}, "notes_on_the_results": {"notes": ["The highest energy at which Ba 5p holds most of the states is −9.78 eV, and the next band begins 1.25 eV above that."]}, "run_times": {"this_property": ["Our DFT code, r²SCAN single point with density of states, 2 runs (34 atoms, 48 k-points, 432-point k-mesh for the density of states): 65 to 72 s each on 16 vCPUs (AMD EPYC).", "Of these, the runs added for the analysis of the shells (methods run: r²SCAN) used 17 vCPU-minutes.", "Of these, the runs added for the analysis of the band edges (methods run: r²SCAN) used 19 vCPU-minutes.", "A calculation may also rest on runs that weren't added for it."]}}